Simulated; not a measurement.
{"formula": "C8H12F6N4O6S2Zn", "space_group": "P-1", "property": "band gap", "method": {"name": "HSE06, without phonons or spin–orbit coupling, but for the values that name the coupling", "program": "dft"}, "notes": ["HSE06's band edges were sought on its k-mesh, at points where the ground state's bands lie at or near their edges, and where its own levels pointed to a narrower gap. So a place that symmetry doesn't fix is usually taken from those bands, and is only rough.", "Coordinates of k are in the reciprocal axes of the conventional cell."], "structure": {"cell": {"a": 8.858, "b": 9.444, "c": 10.951, "alpha": 97.14, "beta": 111.55, "gamma": 96.44}, "sites": [["Zn", "1a", 0, 0, 0], ["Zn", "1c", 0, 0.5, 0], ["C", "2i", 0.0279, 0.2896, 0.6338], ["C", "2i", 0.1027, 0.128, 0.7906], ["C", "2i", 0.196, 0.0982, 0.6109], ["C", "2i", 0.2447, 0.3931, 0.369], ["C", "2i", 0.3315, 0.3921, 0.0568], ["C", "2i", 0.3522, 0.8925, 0.3259], ["C", "2i", 0.3846, 0.5348, 0.8003], ["C", "2i", 0.4924, 0.2042, 0.1176], ["O", "2i", 0.0192, 0.608, 0.8407], ["O", "2i", 0.0336, 0.7812, 0.696], ["O", "2i", 0.1265, 0.1855, 0.1631], ["O", "2i", 0.149, 0.6846, 0.1467], ["O", "2i", 0.2197, 0.9067, 0.071], ["O", "2i", 0.4237, 0.7495, 0.1413], ["N", "2i", 0.0982, 0.0923, 0.8873], ["N", "2i", 0.1096, 0.1703, 0.6848], ["N", "2i", 0.2047, 0.4272, 0.0044], ["N", "2i", 0.4751, 0.3557, 0.1094], ["H", "2i", 0.0085, 0.6542, 0.2915], ["H", "2i", 0.0795, 0.7527, 0.4582], ["H", "2i", 0.1136, 0.3642, 0.6118], ["H", "2i", 0.1193, 0.0808, 0.5047], ["H", "2i", 0.2184, 0.995, 0.6424], ["H", "2i", 0.3125, 0.1668, 0.6301], ["H", "2i", 0.2767, 0.5542, 0.821], ["H", "2i", 0.3633, 0.5445, 0.6971], ["H", "2i", 0.3844, 0.1329, 0.0435], ["H", "2i", 0.4108, 0.4274, 0.8169], ["H", "2i", 0.398, 0.8147, 0.9007], ["H", "2i", 0.4944, 0.8153, 0.783], ["S", "2i", 0.058, 0.2837, 0.2344], ["S", "2i", 0.2795, 0.7972, 0.1515], ["F", "2i", 0.2014, 0.4912, 0.4438], ["F", "2i", 0.2338, 0.9496, 0.3521], ["F", "2i", 0.3302, 0.3086, 0.4479], ["F", "2i", 0.3433, 0.4637, 0.3209], ["F", "2i", 0.4041, 0.7991, 0.408], ["F", "2i", 0.4774, 1, 0.3515]], "relaxed_in": "r²SCAN+rVV10", "starting_structure": "a measured one from the Crystallography Open Database"}, "values": {"band_gap_eV": 6.24, "gap_type": "direct", "valence_top_at": "near k = (0.46, 0.13, −0.29)", "conduction_bottom_at": "near k = (0.46, 0.13, −0.29)", "least_direct_gap_eV": 6.24, "band_gap_with_spin_orbit_eV": 6.24}, "ground_state": {"method": "r²SCAN+rVV10", "program": "dft", "energy_above_hull_meV_per_atom": 325, "band_gap_eV": 5.07, "magnetic_order": "none"}, "notes_on_the_results": {"notes": ["The valence bands are as high at the zone-boundary point k = (0.5, 0, 0), to within 0.01 eV.", "The conduction bands are as low at the zone-boundary point k = (0.5, −0.5, 0), to within 0.01 eV.", "Spin–orbit coupling doesn't change the gap in r²SCAN on this structure, and so is taken not to change HSE06's.", "The remaining notes are on the crystal's structure and ground state.", "Its volume ends 6% smaller than in the measured structure from which it began. The calculation leaves out thermal and zero-point expansion."], "on_the_method": {"known_error": "In our tests on 19 crystals other than halides to which it gave over 6 eV, HSE06 missed the measured gap, mostly an edge of absorption, by 0.65 eV on average, and was usually too narrow."}}, "run_times": {"this_property": ["HSE06 single point with band energies (78 atoms, 8 k-points, bands at 7 k-points): 65 s on 32 vCPUs (AMD EPYC).", "r²SCAN single point, 2 runs (78 atoms): 11 s (18 k-points) and 28 s (48 k-points) on 16 vCPUs (AMD EPYC).", "r²SCAN single point with band energies, 2 runs (78 atoms, 18 k-points): 28 s (bands at 69 k-points) and 46 s (bands at 70 k-points) on 16 vCPUs (AMD EPYC).", "r²SCAN+SOC single point with band energies (78 atoms, 18 k-points, with a search for the band edges over many further k-points): 62 s on 16 vCPUs (AMD EPYC).", "Together these used 81 vCPU-minutes.", "Of these, the runs added for a study of the band edges with spin–orbit coupling (methods run: r²SCAN, r²SCAN+SOC) used 47 vCPU-minutes.", "A calculation may also rest on runs that weren't added for it."]}}